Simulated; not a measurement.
{"formula": "ZnIn2Bi", "space_group": "R3m", "property": "Bader charges", "method": {"name": "r²SCAN+rVV10, with Bader's analysis of the density", "program": "our DFT code", "known_error": "In our tests on over 100 crystals, our DFT code's and VASP's mean charges of an element differed by 0.01 e in the median, and by about 0.3 e at most, in perchlorates, where our DFT code's match a calculation with all the electrons."}, "notes": ["A Bader charge is not an oxidation state: in a salt it's usually smaller, and in an alloy it also counts how the atoms share the space.", "Our own script averages the atoms' charges, and gives any maximum of the density on a bond between two like atoms of a non-metal or metalloid to those atoms.", "Electrons between the atoms, as in an electride, count as an atom's unless the density has a maximum there.", "The values leave out spin–orbit coupling."], "structure": {"cell": {"a": 4.415, "c": 18.485}, "sites": [["Zn", "3a", 0, 0, 0], ["In", "3a", 0, 0, 0.399], ["In", "3a", 0, 0, 0.6017], ["Bi", "3a", 0, 0, 0.8382]], "relaxed_in": "r²SCAN+rVV10", "starting_structure": "a calculated one from the Alexandria database"}, "values": {"mean_charges_e": {"Zn": -0.15, "In": 0.22, "Bi": -0.29}, "mean_basin_volumes_Å3": {"Zn": 19.1, "In": 24.9, "Bi": 35.0}}, "ground_state": {"method": "r²SCAN+rVV10", "program": "our DFT code", "energy_above_hull_meV_per_atom": 94, "magnetic_order": "none"}, "run_times": {"this_property": ["Our DFT code, r²SCAN+rVV10 single point with Bader charges (4 atoms, 2,646 k-points): 62 s on 4 vCPUs (Intel Xeon)."]}}